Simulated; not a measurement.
{"formula": "CuHg2BS4", "space_group": "I-4", "property": "Seebeck coefficient against doping and temperature", "of": {"carriers": "holes"}, "method": {"name": "Boltzmann equation at a constant relaxation time, on r²SCAN's bands with spin–orbit coupling", "program": "The DFT code and BoltzTraP2 26.3.1", "known_error": "In our tests on 18 doped crystals with gaps under 1 eV in r²SCAN, it missed 76 measured coefficients by 24 μV/K in the median, and nine in ten by under 100."}, "notes": ["BoltzTraP2 interpolated the bands from 239 k-points that symmetry leaves distinct, and misses further points near the edges by about 2 meV.", "The undoped values hang on the gap, and the coefficient above all on the assumption that electrons and holes have the same relaxation time. At 300 K they hold only for a perfect crystal, since a real one's defects can outnumber so few carriers.", "Each mass is that of one parabolic band with as many holes and the same conductivity or Seebeck coefficient. Those are of the holes alone, and count the undoped crystal's own among them.", "The values without an axis are for grains of all orientations side by side.", "While one sign of carrier conducts, the coefficient depends on how the relaxation time changes with energy, and not on its length. The second set of values has scattering in proportion to the density of states, which in doped crystals missed measurements by more, nearly always falling short, and sometimes had the wrong sign.", "Doping only moves the Fermi level in the static crystal's bands, which is crude at 10²¹ per cm³. Phonon drag and polarons are left out, and whether the crystal can be so doped or so heated isn't calculated.", "The remaining notes are on the crystal's structure and ground state.", "r²SCAN puts Cu's and Ag's filled d levels too high, so such a compound's gap is typically 0.6 to 1.1 eV too narrow, and can close."], "caution": "Some of these results are doubtful; see the notes after them.", "values": {"net_doping_per_cm3": [1e+18, 1e+19, 1e+20, 1e+21], "seebeck_coefficient_microvolt_per_K": {"300 K": [561, 367, 197, 107], "600 K": [131, 507, 331, 168], "900 K": [-178, 104, 379, 205]}, "seebeck_coefficient_with_scattering_by_density_of_states_microvolt_per_K": {"300 K": [442, 254, 98, 23], "600 K": [-410, -22, 191, 63], "900 K": [-216, -281, -96, 100]}, "seebeck_coefficient_by_axis_microvolt_per_K": {"a": {"300 K": [564, 369, 200, 114], "600 K": [63, 510, 337, 174], "900 K": [-206, 51, 380, 208]}, "c": {"300 K": [558, 363, 193, 95], "600 K": [285, 503, 320, 158], "900 K": [-84, 236, 377, 200]}}, "conductivity_over_relaxation_time_1e18_per_ohm_m_s": {"300 K": [0.026, 0.26, 2.5, 22], "600 K": [0.047, 0.22, 2.1, 19], "900 K": [0.53, 0.38, 1.7, 16]}, "conductivity_over_relaxation_time_by_axis_1e18_per_ohm_m_s": {"a": {"300 K": [0.023, 0.23, 2.3, 21], "600 K": [0.049, 0.2, 2.0, 18], "900 K": [0.62, 0.41, 1.7, 15]}, "c": {"300 K": [0.032, 0.32, 3.0, 25], "600 K": [0.043, 0.25, 2.4, 21], "900 K": [0.37, 0.33, 1.9, 17]}}, "undoped_seebeck_coefficient_microvolt_per_K": {"300 K": -577, "600 K": -275, "900 K": -195}, "undoped_seebeck_coefficient_with_scattering_by_density_of_states_microvolt_per_K": {"300 K": -716, "600 K": -335, "900 K": -206}, "undoped_seebeck_coefficient_by_axis_microvolt_per_K": {"a": {"300 K": -622, "600 K": -301, "900 K": -219}, "c": {"300 K": -438, "600 K": -191, "900 K": -113}}, "undoped_conductivity_over_relaxation_time_1e18_per_ohm_m_s": {"300 K": 0.00033, "600 K": 0.074, "900 K": 0.58}, "undoped_conductivity_over_relaxation_time_by_axis_1e18_per_ohm_m_s": {"a": {"300 K": 0.00037, "600 K": 0.084, "900 K": 0.68}, "c": {"300 K": 0.00024, "600 K": 0.053, "900 K": 0.39}}, "undoped_carriers_of_each_sign_per_cm3": {"300 K": 1400000000000000.0, "600 K": 3.8e+17, "900 K": 3.8e+18}, "fermi_level_below_the_valence_band_top_eV": {"300 K": [-0.09, -0.03, 0.05, 0.16], "600 K": [-0.26, -0.15, -0.02, 0.13], "900 K": [-0.37, -0.29, -0.12, 0.08]}, "conductivity_mass_in_electron_masses": {"300 K": [1.1, 1.1, 1.1, 1.3], "600 K": [1.3, 1.3, 1.3, 1.5], "900 K": [1.6, 1.6, 1.6, 1.8]}, "seebeck_mass_in_electron_masses": {"300 K": [1.7, 1.7, 2.0, 3.9], "600 K": [2.9, 2.9, 3.0, 3.6], "900 K": [3.2, 3.2, 3.2, 3.3]}, "highest_power_factor_over_relaxation_time_1e10_W_per_m_K2_s": {"300 K": 25, "600 K": 54, "900 K": 66}, "doping_at_that_power_factor_per_cm3": {"300 K": 1e+21, "600 K": 1e+21, "900 K": 1e+21}, "seebeck_coefficient_at_that_power_factor_microvolt_per_K": {"300 K": 107, "600 K": 168, "900 K": 205}, "gap_of_these_bands_eV": 0.43}, "structure": {"cell": {"a": 5.493, "c": 10.195}, "sites": [["Cu", "2a", 0, 0, 0], ["Hg", "2b", 0, 0, 0.5], ["Hg", "2c", 0, 0.5, 0.25], ["B", "2d", 0, 0.5, 0.75], ["S", "8g", 0.1786, 0.2794, 0.8638]], "relaxed_in": "r²SCAN", "starting_structure": "a calculated one from the Alexandria database"}, "ground_state": {"method": "r²SCAN", "program": "dft", "energy_above_hull_meV_per_atom": 34, "magnetic_order": "none"}, "notes_on_the_results": {"notes": ["The undoped crystal's own electrons and holes change the coefficient by 10 μV/K or more up to 10¹⁹ per cm³ at 600 K and up to 10²⁰ at 900 K, and the second set's often at heavier doping and lower temperature too. Those values, of which some even have their sign reversed, hang on the gap, and on giving electrons and holes the same relaxation time. r²SCAN usually makes a gap too narrow. HSE06 gives these bands a gap of 1.27 eV.", "The bands have a gap of 0.43 eV, against a gap of 0.44 eV without spin–orbit coupling.", "Within 0.3 eV of their top, the valence bands have maxima at Γ (one valley), at Γ (one valley, 0.03 eV lower), at a point near k = (0.02, 0.6, 0) (4 valleys, in one spin–orbit branch, 0.15 eV lower), at the zone-boundary point k = (0.5, 0.5, 0.5) (2 valleys, in one spin–orbit branch, 0.16 eV lower) and further off at other points. Here k is in the reciprocal axes of the conventional cell. Valleys with a barrier of under 15 meV between them count as one. Where the coupling parts the spins, a valley that is named for a point may lie beside it.", "The highest power factor is sought among the dopings of 10¹⁷ to 10²¹ per cm³ that give the coefficient the carriers' own sign, and leave the Fermi level within 0.5 eV of the gap. At 300, 600 and 900 K it is still rising at one of those limits."]}, "run_times": {"this_property": ["r²SCAN+SOC single point with band energies, 4 runs (8 atoms, 128 k-points): from 13 s (bands at 18 k-points) to 37 s (bands at 153 k-points) on 16 vCPUs (AMD EPYC), summing to 84 s.", "BoltzTraP2, band interpolation and Boltzmann transport (8 atoms, 10 bands, 239 irreducible k-points): 17 s on 4 vCPUs (AMD EPYC).", "BoltzTraP2, band interpolation and search for valleys (8 atoms, 10 bands, 239 irreducible k-points): 17 s on 4 vCPUs (AMD EPYC).", "Together these used 25 vCPU-minutes."]}}